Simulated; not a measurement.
{"subject": "Diffusion of one Cu adatom on W(110) with Ir in a quarter of its top layer", "series": ["Adatoms on W(110) with Ir in a quarter of its top layer, in which the adatom changes", "Cu adatoms on W(110), with a solute in a quarter of its top layer, in which the solute changes"], "substrate": "The cell has Ir₄W₆₀ and one adatom, in 10.95 × 10.95 Å at 109°, and is 22.2 Å high. It was cut from the bcc crystal (a = 3.162 Å in r²SCAN+rVV10), with close-packed rows along x, and its lowest 32 atoms are held. The added element's arrangement is a chosen model, p(2×2), and wasn't compared with others, such as mixed, clustered or misfitted ones. The clean slab was relaxed in each semilocal method, also from one random shake, which found nothing lower by over 0.02 eV. No other reconstruction was tried, whatever the real face does.", "method": {"r²SCAN+rVV10": "Plane-wave PAW in the DFT code, with a cutoff of 570 eV (the middle of a smooth one), 3 × 3 k-points centred on Γ, Gaussian smearing of 0.15 eV extrapolated to zero, and a dipole correction. Sites and saddles were run without spin, unless a test of each found a lower magnetic state. Each site and saddle is converged to 0.03 eV/Å on DFT's own forces, and each saddle's DFT curvature along its path is negative or nearly zero, unless a doubt says otherwise. Forces had an SCF tolerance of 1e-6 eV an atom, which is looser than the default. Each energy had the default, and the program's search for lower electronic states.", "PBEsol": "Converged in the same way at its own lattice constant (-0.2%), with a cutoff of 420 eV. Its points began at r²SCAN+rVV10's, and it had no search of its own for other sites or paths.", "RPBE": "Converged in the same way at its own lattice constant (+1.1%), with a cutoff of 420 eV. Its points began at r²SCAN+rVV10's, and it had no search of its own for other sites or paths.", "search": "The learned potential PET-MAD-S v1.6.0 and then PET-OMat-S v1.0.0, corrected to this case's 20 r²SCAN+rVV10 points, proposed the structures. From 14 unlike places it found 3 sites and traced 8 paths between sites, and 6 exchanges with one surface atom, of which DFT followed the lowest if it came within about 0.6 eV of the hops. Every energy here is DFT's, but which sites a saddle joins, and the stability of each point in other directions, rest on that corrected potential. An exchange that DFT didn't follow can still end far below the adatom's lowest site.", "left_out": "The energies have no zero-point or thermal part, and no spin–orbit coupling. The cell is neutral, and the surface has no defects but those named."}, "known_errors": ["No measurement on a strained, capped, alloyed or partly covered metal was compared. Against 87 measured barriers on flat faces, mostly of metals, r²SCAN+rVV10's median error is 26% (0.08 eV), more often too high than too low, which misses our mark of 20%. Between cases that share an adatom or a substrate and differ by over 0.1 eV, it has the right order in 169 of 186 pairs, with a mean error of 47% of the mean difference. The measurements have errors too, and those of different laboratories sometimes differ severalfold. On the 67 that all three have, the median errors are 25% in r²SCAN+rVV10, 26% in PBEsol and 19% in RPBE.", "Against 26 measured adsorption energies of metal atoms, nearly all on metals, r²SCAN+rVV10's median error is 26% (0.53 eV; always guessing the measured median gives 15%), and it binds too strongly in 21. That misses our mark of 10%.", "A harder search from other starts, begun on another potential, was made for 24 random cases of this sort. It changed none of 31 barriers by over 0.03 eV, and 2 more had a value in only one of the searches. Rearranged structures are only met by chance, and it met one over 0.1 eV below the usual search's lowest in 1 of those cases. In one its lowest site was 1.6 eV (20%) higher.", "In 15 random cases on flat metals, two more layers with a finer k-mesh and more vacuum changed barriers by a mean of 0.01 eV (2% of their mean size) and at most 0.03 eV, and adsorption energies by a mean of 0.04 eV (1% or less of their mean size) and at most 0.14 eV. In 1 case the larger cell gave no barrier. In one more the two cells' lowest sites were unlike structures, 2.8 eV apart.", "In 11 random cases on flat metals, a wider cell changed barriers by a mean of 0.01 eV (3% of their mean size) and at most 0.07 eV, and adsorption energies by a mean of 0.04 eV (1% of their mean size) and at most 0.11 eV. In one more the two cells' lowest sites were unlike structures, 1.1 eV apart."], "meanings": "An adsorption energy is from the clean slab and the free atom, and is negative where the atom binds. A barrier for hopping is the highest saddle on the lowest route that was found from the adatom's lowest site to a copy of it, less that site's energy. A structure counts as rearranged, and not as a site, if an atom of the slab has left its place, or if the adatom lies over 2 Å below where it would touch the slab from above (by covalent radii).", "energies_eV": {"barrier for hopping, in the easiest direction": {"r²SCAN+rVV10": 0.421, "PBEsol": 0.408, "RPBE": 0.292}, "adsorption energy": {"r²SCAN+rVV10": -3.912, "PBEsol": -3.865, "RPBE": -3.022}}, "agreement_between_methods": ["The barrier for hopping spans 0.129 eV among these 3 methods, or 35% of their mean size.", "The adsorption energy spans 0.890 eV among these 3 methods, or 25% of their mean size.", "They agree on the sign of each energy that more than one of them gives."], "rates_per_second": {"about": "At 25, 100, 250 and 400 °C, for crossing one copy of that saddle from the site that its barrier counts from, by transition-state theory with no tunnelling or recrossing. Every method takes r²SCAN+rVV10's prefactors, which treat the adatom alone, on a held slab, as a quantum harmonic oscillator. The prefactors haven't been checked against measurements, and an error of 0.1 eV in a barrier changes a rate 49-fold at 25 °C and 5.6-fold at 400 °C.", "hopping, in the easiest direction": {"prefactor": "1.8e12, 1.8e12, 1.8e12, 1.8e12 (from vibrations of 1.5, 4.1 and 5.5 THz at the site, and 3.3 and 5.8 THz across the saddle)", "r²SCAN+rVV10": "1.4e5, 3.7e6, 1.6e8, 1.2e9", "PBEsol": "2.3e5, 5.5e6, 2.1e8, 1.6e9", "RPBE": "2.1e7, 2.0e8, 2.7e9, 1.2e10", "fastest_over_slowest": "1.5e2, 55, 17, 9.2"}}, "routes_in_r²SCAN+rVV10": {"barrier for hopping, in the easiest direction": "Routes of this height span the whole plane. On the corrected potential one of them has 3 moves, of 2.5, 0.9 and 2.3 Å, and advances by (1.8, -5.2) Å."}, "sites_and_saddles_in_r²SCAN+rVV10": {"lowest site": {"place": "a long bridge (the lattice's own site)", "nearest_neighbours_A": "1 Ir at 2.46, 1 W at 2.49, 2 W at 2.81", "height_over_the_clean_slab's_outermost_atom_A": 1.72, "most_displaced_atom_of_the_slab": "Ir, by 0.15 Å", "adatom's_Bader_charge_e": -0.12, "adatom's_Hirshfeld_moment_muB": 0.0, "change_in_the_work_function_eV": -0.17, "atoms_around_the_adatom_A": "Cu 0.00 0.00 0.00; Ir -0.95 -1.34 -1.83; W 1.01 1.43 -1.76; W -1.74 1.40 -1.70; W 1.90 -1.18 -1.70; W 0.07 0.09 -3.90; W -3.61 -1.22 -1.72; W 0.06 -3.81 -1.72"}, "saddle of the hop": {"energy_over_the_lowest_site_eV": 0.421, "place": "a short bridge", "nearest_neighbours_A": "1 W at 2.47, 1 W at 2.49", "height_over_the_clean_slab's_outermost_atom_A": 2.02, "most_displaced_atom_of_the_slab": "W, by 0.05 Å", "adatom's_Bader_charge_e": -0.15, "adatom's_Hirshfeld_moment_muB": 0.0, "change_in_the_work_function_eV": -0.29, "adatom's_rough_share_of_the_motion_along_the_path": 0.98, "atoms_around_the_adatom_A": "Cu 0.00 0.00 0.00; W 0.38 -1.27 -2.08; W -0.58 1.38 -2.00; W -2.37 -1.20 -2.00; Ir 2.19 1.35 -2.13; W 3.09 -1.22 -2.00; Ir -3.30 1.35 -2.14"}, "other site 1": {"energy_over_the_lowest_site_eV": 0.088, "place": "0.2 Å from a threefold site", "nearest_neighbours_A": "2 W at 2.50, 1 Ir at 2.55", "height_over_the_clean_slab's_outermost_atom_A": 1.74, "most_displaced_atom_of_the_slab": "W, by 0.12 Å", "adatom's_Bader_charge_e": -0.13, "adatom's_Hirshfeld_moment_muB": 0.0, "change_in_the_work_function_eV": -0.18, "atoms_around_the_adatom_A": "Cu 0.00 0.00 0.00; W 0.51 1.71 -1.75; W -1.44 -1.05 -1.75; Ir 1.47 -1.04 -1.81; W -2.25 1.59 -1.77; W -0.42 0.29 -3.89; W 3.22 1.61 -1.80; W -0.45 -3.58 -1.80"}}, "clean_surface": {"work_function_eV": {"r²SCAN+rVV10": 4.91, "PBEsol": 4.87, "RPBE": 4.62}, "top_layer's_d_band_centre_from_the_Fermi_level_eV": {"r²SCAN+rVV10": {"Ir": -2.32, "W": -0.14}}}, "free_atom": {"moment_muB": {"r²SCAN+rVV10": 1.0, "PBEsol": 1.0, "RPBE": 1.0}}, "run_times": ["r²SCAN+rVV10 relaxation of a bulk metal in the DFT code (1 atoms): 9 s on 8 vCPUs (AMD EPYC).", "r²SCAN+rVV10 relaxation of a clean slab (64 atoms): 623 s on 16 vCPUs (AMD EPYC).", "search for sites and paths on the learned potential PET-MAD-S v1.6.0 (65 atoms): 306 s on 8 vCPUs (Intel Xeon).", "r²SCAN+rVV10 single points that steer the search in the DFT code, 3 runs (65 atoms): 79 to 716 s each on 16 vCPUs (Intel Xeon, Intel Xeon 6975P-C).", "search for sites and paths on the learned potential PET-OMat-S v1.0.0, corrected to the DFT points so far, 2 runs (65 atoms): 228 to 251 s each on 8 vCPUs (AMD EPYC, Intel Xeon).", "r²SCAN+rVV10 points that settle a minimum, and its search for lower states, in the DFT code, 2 runs (65 atoms): 757 to 1,300 s each on 16 vCPUs (AMD EPYC, Intel Xeon).", "r²SCAN+rVV10 points that settle a saddle, and its search for lower states, in the DFT code, 2 runs (65 atoms): 782 to 1,648 s each on 16 vCPUs (AMD EPYC, AMD EPYC 9755).", "r²SCAN+rVV10 single point of a clean slab, with the search for lower states, in the DFT code (64 atoms): 1,872 s on 16 vCPUs (Intel Xeon).", "r²SCAN+rVV10 states of a free atom in the DFT code (1 atoms): 40 s on 8 vCPUs (AMD EPYC).", "r²SCAN+rVV10 single points for the adatom's vibrations in the DFT code, 2 runs (65 atoms): 386 to 983 s each on 16 vCPUs (Intel Xeon).", "PBEsol relaxation of a bulk metal in the DFT code (1 atoms): 8 s on 8 vCPUs (AMD EPYC).", "PBEsol relaxation of a clean slab, 2 runs (64 atoms): 54 to 545 s each on 16 vCPUs (Intel Xeon).", "PBEsol single point of a clean slab, with the search for lower states, in the DFT code (64 atoms): 265 s on 16 vCPUs (AMD EPYC).", "PBEsol states of a free atom in the DFT code (1 atoms): 11 s on 8 vCPUs (AMD EPYC).", "PBEsol points that settle a minimum, and its search for lower states, in the DFT code, 2 runs (65 atoms): 203 to 312 s each on 16 vCPUs (AMD EPYC).", "PBEsol points that settle a saddle, and its search for lower states, in the DFT code, 2 runs (65 atoms): 252 to 297 s each on 16 vCPUs (AMD EPYC).", "RPBE relaxation of a bulk metal in the DFT code (1 atoms): 7 s on 8 vCPUs (AMD EPYC).", "RPBE relaxation of a clean slab, 2 runs (64 atoms): 103 to 473 s each on 16 vCPUs (Intel Xeon, Intel Xeon 6975P-C).", "RPBE single point of a clean slab, with the search for lower states, in the DFT code (64 atoms): 410 s on 16 vCPUs (Intel Xeon).", "RPBE states of a free atom in the DFT code (1 atoms): 11 s on 8 vCPUs (AMD EPYC).", "RPBE points that settle a minimum, and its search for lower states, in the DFT code, 2 runs (65 atoms): 431 to 521 s each on 16 vCPUs (Intel Xeon).", "RPBE points that settle a saddle, and its search for lower states, in the DFT code, 2 runs (65 atoms): 300 to 803 s each on 16 vCPUs (AMD EPYC, Intel Xeon)."]}